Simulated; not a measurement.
{"formula": "BaCu2S2", "space_group": "Pnma", "property": "thermal expansion", "method": {"name": "the quasi-harmonic approximation to first order (Grüneisen's relation), by finite displacements in r²SCAN", "program": "The DFT code for the forces and stresses, with our own scripts for the phonons and their sums", "known_error": "In our test of r²SCAN on 31 insulators without moments, mostly simple and all bonded in three dimensions, the mean coefficient near 300 K was typically 9% from the measured one, and nine in ten were within 20%, while the seven whose axes were compared, all uniaxial, were typically 1 × 10⁻⁶/K off along an axis and 4 at worst, which a crystal that expands more may exceed."}, "notes": ["The phonons are frozen waves at 6 special wavevectors, in supercells of up to 80 atoms, with the crystal pulled and pushed by up to 0.8%.", "The modes and the stiffness are kept as at 0 K, so above 300 K a real crystal's coefficient usually rises further than these do.", "The middle third of the modes may mix unlike ones, so its mean frequency may be that of none of them.", "The listed modes are at the volume of 0 K, and their Grüneisen parameters are for pressure from all sides. A single mode's is less sure than a group's, above all at a low frequency.", "Left out are defects, melting and other changes of phase, and any anharmonicity beyond the modes' shift with strain.", "A mean coefficient is over the directions, and at one temperature unless a range is named. The bulk moduli are Reuss's bound. Those at 0 and 300 K are the static lattice's at those temperatures' volumes, so they have only the softening that comes from swelling. The modes are grouped by frequency, and their Grüneisen parameters are weighted by heat capacity. Those, the thermal pressures and any compliances are at the volume of 0 K with zero-point motion, and the mean coefficient is the thermal pressure over three times the modulus there.", "Wavevectors q are in the reciprocal axes of the conventional cell.", "The remaining notes are on the crystal's structure and ground state.", "A real form can lie above another if it is made at high pressure or temperature. DFT can also misrank two forms, as r²SCAN puts rutile above anatase, and hcp Co above bcc.", "r²SCAN puts Cu's and Ag's filled d levels too high, so such a compound's gap is typically 0.6 to 1.1 eV too narrow, and can close."], "caution": "Some of these results are doubtful; see the notes after them.", "values": {"mean_linear_expansion_at_300_K_1e-6_per_K": 23, "expansion_by_axis_at_300_K_1e-6_per_K": {"a": 16.7, "b": 26, "c": 25}, "thermal_pressure_by_axis_at_300_K_MPa_per_K": {"a": 4.3, "b": 5.1, "c": 5.1}, "compliances_at_0_K_per_TPa": {"S11": 16.2, "S22": 10.5, "S33": 10.3, "S12": -5.13, "S13": -5.23, "S23": -1.11}, "mean_linear_expansion_by_temperature_1e-6_per_K": {"100 K": 17.0, "200 K": 21, "300 K": 23, "400 K": 23, "500 K": 23, "700 K": 23, "1000 K": null, "1300 K": null}, "mean_linear_expansion_from_300_to_1000_K_1e-6_per_K": null, "fully_quasi_harmonic_expansion_at_300_K_1e-6_per_K": null, "mean_gruneisen_parameter_at_300_K": 2.37, "mean_frequency_by_third_of_the_modes_cm-1": {"lowest": 74, "middle": 127, "highest": 248}, "gruneisen_parameter_by_third_of_the_modes": {"lowest": 3.0, "middle": 2.2, "highest": 1.9}, "part_of_mean_expansion_by_third_of_the_modes_1e-6_per_K": {"lowest": 9.9, "middle": 7.0, "highest": 5.6}, "thermal_pressure_at_300_K_MPa_per_K": 4.8, "zero_point_swelling_percent_of_volume": 0.68, "volume_at_300_K_Å3_per_atom": 19.69, "density_at_300_K_g_per_cm3": 5.54, "static_bulk_modulus_GPa": 73, "bulk_modulus_at_0_K_GPa": 71, "bulk_modulus_at_300_K_GPa": 66, "heat_capacity_at_constant_pressure_at_300_K_J_per_K_mol_atoms": 24.8, "specific_heat_at_300_K_J_per_g_K": 0.377, "calculated_wavevectors": [{"at": "q = (0, 0, 1/2)", "percent_of_zone": 12.5, "modes_as_cm-1_and_gruneisen_parameter": [[32, 4.4], [32, 4.4], [35, 4.0], [35, 4.0], [64, 3.9], [64, 3.9], [65, 4.7], [65, 4.7], [70, 2.4], [70, 2.4], [73, 2.3], [73, 2.3], [78, 3.1], [78, 3.1], [83, 2.3], [83, 2.3], [85, 2.1], [85, 2.1], [90, 2.3], [90, 2.3], [90, 1.8], [90, 1.8], [97, 2.5], [97, 2.5], [98, 2.4], [98, 2.4], [102, 2.0], [102, 2.0], [112, 2.4], [112, 2.4], [121, 1.9], [121, 1.9], [128, 2.5], [128, 2.5], [133, 1.7], [133, 1.7], [157, 3.9], [157, 3.9], [159, 3.3], [159, 3.3], [191, 3.3], [191, 3.3], [196, 1.7], [196, 1.7], [219, 2.34], [219, 2.34], [231, 1.97], [231, 1.97], [249, 1.96], [249, 1.96], [252, 1.49], [252, 1.49], [265, 1.9], [265, 1.9], [266, 1.31], [266, 1.31], [272, 1.84], [272, 1.84], [291, 1.52], [291, 1.52]]}, {"at": "q = (1/2, 0, 1/2)", "percent_of_zone": 12.5, "modes_as_cm-1_and_gruneisen_parameter": [[45, 2.8], [45, 2.8], [48, 5.3], [48, 5.3], [54, 2.6], [54, 2.6], [54, 2.0], [54, 2.0], [73, 4.3], [73, 4.3], [75, 3.0], [75, 3.0], [82, 2.5], [82, 2.5], [85, 2.7], [85, 2.7], [86, 3.0], [86, 3.0], [91, 1.8], [91, 1.8], [91, 2.7], [91, 2.7], [95, 2.0], [95, 2.0], [100, 2.0], [100, 2.0], [102, 2.1], [102, 2.1], [107, 1.7], [107, 1.7], [116, 1.9], [116, 1.9], [133, 1.9], [133, 1.9], [134, 1.9], [134, 1.9], [158, 3.9], [158, 3.9], [173, 3.14], [173, 3.14], [189, 2.27], [189, 2.27], [190, 3.32], [190, 3.32], [210, 2.08], [210, 2.08], [235, 1.98], [235, 1.98], [249, 1.96], [249, 1.96], [253, 1.4], [253, 1.4], [255, 1.44], [255, 1.44], [265, 1.9], [265, 1.9], [275, 1.86], [275, 1.86], [291, 1.48], [291, 1.48]]}, {"at": "q = (0, 1/4, 1/2)", "percent_of_zone": 25.0, "modes_as_cm-1_and_gruneisen_parameter": [[51, 3.7], [51, 3.7], [55, 3.4], [55, 3.4], [67, 3.2], [67, 3.2], [72, 3.2], [72, 3.2], [75, 3.4], [75, 3.4], [82, 2.9], [82, 2.9], [82, 2.7], [82, 2.7], [85, 2.8], [85, 2.8], [90, 2.5], [90, 2.5], [94, 2.2], [94, 2.2], [98, 1.9], [98, 1.9], [103, 1.9], [103, 1.9], [109, 2.0], [109, 2.0], [110, 1.6], [110, 1.6], [111, 2.2], [111, 2.2], [120, 2.1], [120, 2.1], [129, 2.0], [129, 2.0], [131, 2.1], [131, 2.1], [171, 3.17], [171, 3.17], [193, 1.79], [193, 1.79], [199, 2.5], [199, 2.5], [208, 2.15], [208, 2.15], [223, 2.51], [223, 2.51], [239, 2.18], [239, 2.18], [243, 1.6], [243, 1.6], [251, 1.78], [251, 1.78], [262, 1.71], [262, 1.71], [281, 1.53], [281, 1.53], [285, 1.61], [285, 1.61], [288, 1.59], [288, 1.59]]}, {"at": "q = (1/2, 1/4, 1/2)", "percent_of_zone": 25.0, "modes_as_cm-1_and_gruneisen_parameter": [[51, 3.4], [51, 3.4], [55, 4.0], [55, 4.0], [64, 2.9], [64, 2.9], [66, 3.2], [66, 3.2], [78, 2.9], [78, 2.9], [79, 3.5], [79, 3.5], [84, 2.7], [84, 2.7], [90, 2.2], [90, 2.2], [90, 2.3], [90, 2.3], [94, 2.7], [94, 2.7], [102, 2.2], [102, 2.2], [106, 1.7], [106, 1.7], [107, 1.9], [107, 1.9], [109, 1.9], [109, 1.9], [114, 2.1], [114, 2.1], [116, 2.0], [116, 2.0], [130, 2.0], [130, 2.0], [132, 2.0], [132, 2.0], [182, 3.11], [182, 3.11], [188, 2.01], [188, 2.01], [196, 2.06], [196, 2.06], [212, 2.48], [212, 2.48], [213, 2.41], [213, 2.41], [240, 2.09], [240, 2.09], [246, 1.79], [246, 1.79], [249, 1.62], [249, 1.62], [265, 1.8], [265, 1.8], [281, 1.56], [281, 1.56], [281, 1.55], [281, 1.55], [290, 1.6], [290, 1.6]]}, {"at": "q = (0, 1/2, 1/2)", "percent_of_zone": 12.5, "modes_as_cm-1_and_gruneisen_parameter": [[61, 3.9], [61, 3.9], [68, 4.0], [68, 4.0], [71, 2.7], [71, 2.7], [72, 2.5], [72, 2.5], [79, 3.8], [79, 3.8], [80, 2.6], [80, 2.6], [84, 3.4], [84, 3.4], [85, 2.2], [85, 2.2], [90, 2.6], [90, 2.6], [97, 1.8], [97, 1.8], [100, 2.4], [100, 2.4], [100, 2.0], [100, 2.0], [108, 2.0], [108, 2.0], [112, 1.6], [112, 1.6], [117, 2.0], [117, 2.0], [129, 2.0], [129, 2.0], [137, 2.0], [137, 2.0], [138, 1.7], [138, 1.7], [193, 1.68], [193, 1.68], [195, 1.8], [195, 1.8], [209, 2.45], [209, 2.45], [212, 2.49], [212, 2.49], [231, 2.11], [231, 2.11], [233, 2.39], [233, 2.39], [254, 1.75], [254, 1.75], [258, 1.74], [258, 1.74], [267, 1.84], [267, 1.84], [267, 1.72], [267, 1.72], [296, 1.44], [296, 1.44], [297, 1.45], [297, 1.45]]}, {"at": "q = (1/2, 1/2, 1/2)", "percent_of_zone": 12.5, "modes_as_cm-1_and_gruneisen_parameter": [[64, 3.5], [64, 3.5], [64, 3.5], [64, 3.5], [69, 3.0], [69, 3.0], [69, 3.0], [69, 3.0], [78, 3.1], [78, 3.1], [78, 3.1], [78, 3.1], [88, 2.7], [88, 2.7], [88, 2.7], [88, 2.7], [94, 2.3], [94, 2.3], [94, 2.3], [94, 2.3], [102, 2.3], [102, 2.3], [102, 2.3], [102, 2.3], [108, 1.8], [108, 1.8], [108, 1.8], [108, 1.8], [124, 1.9], [124, 1.9], [124, 1.9], [124, 1.9], [137, 1.8], [137, 1.8], [137, 1.8], [137, 1.8], [190, 2.05], [190, 2.05], [190, 2.05], [190, 2.05], [211, 2.21], [211, 2.21], [211, 2.21], [211, 2.21], [236, 2.24], [236, 2.24], [236, 2.24], [236, 2.24], [257, 1.81], [257, 1.81], [257, 1.81], [257, 1.81], [265, 1.73], [265, 1.73], [265, 1.73], [265, 1.73], [296, 1.45], [296, 1.45], [296, 1.45], [296, 1.45]]}]}, "measured": ["Measured: volume 19.67 Å³/atom (diffraction).", "Measured: volume 19.51 Å³/atom (diffraction)."], "structure": {"cell": {"a": 9.238, "b": 4.026, "c": 10.356}, "sites": [["Ba", "4c", 0.2394, 0.25, 0.1759], ["Cu", "4c", 0.0567, 0.25, 0.8858], ["Cu", "4c", 0.0828, 0.25, 0.4561], ["S", "4c", 0.3433, 0.25, 0.4586], ["S", "4c", 0.4814, 0.25, 0.8332]], "relaxed_in": "r²SCAN", "starting_structure": "a measured one from the Crystallography Open Database"}, "ground_state": {"method": "r²SCAN", "program": "dft", "energy_above_hull_meV_per_atom": 9, "magnetic_order": "none"}, "notes_on_the_results": {"notes": ["As a check, a set that samples the zone more coarsely (one special wavevector, in a supercell of 80 atoms) gives a mean coefficient of 22.3 × 10⁻⁶/K and a mean Grüneisen parameter of 2.35, both at 300 K. Along an axis the two sets' coefficients differ by up to 0.9 × 10⁻⁶/K. Both sets were chosen by the learned potentials PET-OMAD and PET-MAD, which give 27.1 and 21.7 × 10⁻⁶/K for the mean coefficient at 300 K, on structures that the potentials relaxed and DFT didn't.", "By 1000 K its length along an axis has changed by over 1.7%, beyond which this first-order theory isn't trusted. At face value, and if the crystal stays solid, its mean coefficients in 10⁻⁶/K are 23.4 at 1000 K, 23.5 at 1300 K and an average of 23.2 from 300 to 1000 K, none of which is counted as a result.", "The full quasi-harmonic approximation, which lets the crystal soften as it swells, gives 27.1 × 10⁻⁶/K, which differs by over 15%, and so isn't counted as a result. In our test on alkali halides it was 30 to 60% above measurement in PBEsol, and 10 to 25% in r²SCAN, while the first-order value was within 10% in both. Here the full approximation takes each frequency as a straight line in the strain. In our test on seven cubic crystals, a fifth to a third of its rise over the first-order value came from that simplification.", "In the coarser set of wavevectors, the Grüneisen parameters of the groups of modes differ by up to 0.07, and their mean frequencies by up to 1%.", "No mode at these wavevectors has a negative Grüneisen parameter.", "In DFT the crystal has no imaginary mode at the wavevectors that were calculated for these numbers, near the volume that zero-point motion gives it. It is stable throughout the zone in the learned potentials PET-OMAD, PET-MAD and PET-OMat, on structures that the potentials relaxed and DFT didn't.", "A separate calculation of its harmonic spectrum, by frozen waves, found no imaginary mode at its own wavevectors.", "The remaining notes are on the crystal's structure and ground state.", "The crystal lies 9 meV per atom above another structure of this formula, one from our own calculations in space group P2_1/c."]}, "run_times": {"this_property": ["The learned potential PET-OMAD, relaxation, and quasi-harmonic phonons in supercells (20-atom unit cell): 4.0 min on 4 vCPUs (AMD EPYC).", "The learned potential PET-MAD, relaxation, and quasi-harmonic phonons in supercells (20-atom unit cell): 6.1 min on 4 vCPUs (AMD EPYC).", "The learned potential PET-OMat, relaxation, and quasi-harmonic phonons in supercells (20-atom unit cell): 4.1 min on 4 vCPUs (AMD EPYC).", "r²SCAN single point, 36 runs (20 atoms, 72 k-points): 22 to 44 s each on 4 vCPUs (Intel Xeon), summing to 18 min.", "r²SCAN single point, 312 runs: from 31 s (40 atoms, 32 k-points) to 7.6 min (80 atoms, 3×3×3 k-mesh) on 16 vCPUs, summing to 8.8 h.", "Together these used 143 vCPU-hours."]}}